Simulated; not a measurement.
{"formula": "Mg4Ta2O9", "space_group": "P-3c1", "property": "the gap and the moments in HISS, a hybrid with two range separations", "method": {"name": "a middle-range hybrid, starting from the crystal as relaxed in r²SCAN", "program": "dft", "run_in": "HISS", "in_general": "HISS has exact exchange only at middle range (Lucero et al., 2012). Spin–orbit coupling and zero-point motion are left out. Allowing for those, in our tests it usually beat HSE06 in main-group semiconductors above 1.5 eV (tetrahedral ones mostly within 0.3), copper and silver halides, and wide-gap ionic crystals, though there it stays too narrow. Narrower gaps were too wide, and transition-metal oxides' by up to 3 eV. The DFT code gives the levels and the moments, and our own scripts find the band edges among them.", "caveats": ["The authors of HISS fitted its three parameters partly to the band gaps of a small set of solids, and this crystal may have been among them."]}, "notes": ["The DFT code calculated the crystal as relaxed in r²SCAN, with no atom moved, in HISS, which has exact exchange only at middle range, on PBE: at most 36%, where two electrons are 0.8 Å apart, and none where they meet or are far apart."], "structure": {"cell": {"a": 5.155, "c": 14.029}, "sites": [["Mg", "4d", "1/3", "2/3", 0.0162], ["Mg", "4d", "1/3", "2/3", 0.3094], ["Ta", "4c", 0, 0, 0.1427], ["O", "6f", 0.2885, 0, 0.25], ["O", "12g", 0.0287, 0.3467, 0.9153]], "relaxed_in": "r²SCAN", "starting_structure": "a measured one from the Crystallography Open Database"}, "values": {"band_gap_by_HISS_in_eV": 6.85, "excess_of_the_least_direct_gap_over_the_band_gap_by_HISS_in_eV": 0}, "notes_on_the_results": {"notes": ["Band gap (HISS): 6.85 eV, direct, at Γ. r²SCAN's own gap is 4.85 eV, and direct."]}, "run_times": {"this_calculation": ["HISS single point with band energies (30 atoms, 36 k-points, bands at 3 k-points): 74 s on 16 vCPUs (AMD EPYC)."]}}